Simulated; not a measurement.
{"material": "monolayer InSe on Mg(10-10)", "family": "contacts to monolayer semiconductors", "design": {"channel": "InSe", "contact": "Mg", "face": "(10-10)"}, "system": "monolayer InSe on Mg(10-10)", "channel": "InSe", "contact": "Mg", "contact_structure": "hcp", "contact_face": "(10-10)", "method": "One unstrained sheet on a slab of the contact, relaxed in r²SCAN+rVV10 by our DFT code, with 0.1 eV of Gaussian smearing, from a structure that the learned potential PET-MAD had chosen and relaxed. The Fermi level and the electrostatic potential are from r²SCAN+rVV10 single points in our DFT code. The work of separation is from r²SCAN+rVV10 single points on the whole and its two parts, in our DFT code. The free sheet's HSE06 band edges, from our DFT code, with corrections for spin–orbit coupling and the k-mesh from r²SCAN+rVV10 in VASP 6.6.1 (our patched build), are placed by the electrostatic potential at the sheet's innermost atoms. The values are the cells' weighted mean. The sheet can shift the work function even of this contact's underside, so that is taken from a single point on each bare slab, with the contact's atoms left in place, in r²SCAN+rVV10 in our DFT code. The change in the vacuum level is counted from that bare underside too, so it includes any change that the sheet makes by moving the contact's top atoms.", "check_against_measurements": {"summary": "Against published spectra of 18 monolayers on clean conductors (such as those of Bruix et al.), hole barriers were 0.20 eV off (root mean square, and 0.64 at worst), and the change from one channel to another 0.13 eV off, while three monolayer transistors' electron barriers (Xing et al. and Liu et al.) were 0.16 to 0.63 eV under the calculated ones. The change from one contact to another is much less sure: in those spectra it was 0.23 eV off, no better than predicting no change (0.20), and in devices, mostly of thicker flakes that were calculated as one sheet, it was 0.34 eV off against 0.42, a gain that rests on one laboratory's series, with only 5 of 14 large calculated changes measured at half their size or more. One more measured contact gave no result, as its relaxation didn't settle. A later comparison, with one spectrum each of MoSSe, WSSe, PtTe₂, phosphorene, arsenene and PbI₂ (such as that of Sakano et al.), was worse: their hole barriers were 0.38 eV off (0.73 for phosphorene), and a change of channel 0.41 eV, against 0.73 for predicting none. Beyond those, only the dichalcogenides of Mo and W, PtSe₂, InSe and GaSe were compared. The other properties, the metallic compounds and most of the other contacts weren't.", "properties": {"electron barrier": {"bar": "missed, with an error of 0.23 eV in a change of contact in spectra, against 0.20 for predicting no change, though it met the bar in devices and, over all the spectra, for a change of channel", "least_change_taken_as_resolved": "0.45 eV"}, "hole barrier": {"bar": "missed, with an error of 0.23 eV in a change of contact in spectra, against 0.20 for predicting no change, though it met the bar in devices and, over all the spectra, for a change of channel", "least_change_taken_as_resolved": "0.45 eV"}}, "failed": {"a barrier's change between two contacts, against spectra": "an error in a change of 0.23 eV, against a bar of 0.40 and 0.20 for predicting no change, though it beat that against devices"}}, "limits": "This is an ideal, clean and static contact to an undoped sheet, unlike a metal that is evaporated straight onto one. The free sheet's edges are moved rigidly, which leaves out the contact's screening of the gap and the mixing of their states. Barriers read from transistors can be far lower. Only pure Fe, Co and Ni have spin, and no charge density wave is looked for, though a contact's free top layer can relax into one. A thin slab's work function and the change in its vacuum level swing with its thickness, and the sheet can settle differently on each slab. Here the two slabs' changes are 0.02 eV apart (0.6% of the work function).", "definitions": "The electron barrier is the sheet's conduction edge less the Fermi level, and the hole barrier the Fermi level less its valence edge. The spacing is between the two facing planes of atoms. The work of separation parts the two without letting either relax.", "free_sheet": {"structure": "GaSe type", "lattice_A": [4.007, 4.007], "ionisation_energy_eV": 6.473, "electron_affinity_eV": 4.061}, "values": {"electron_barrier_eV": 0.039, "hole_barrier_eV": 2.373, "work_function_of_slab_underside_eV": 3.69, "vacuum_level_change_on_adding_sheet_eV": 0.499, "rigid_work_of_separation_J_per_m2": 0.416, "spacing_between_outer_planes_A": 2.608}, "cells": [{"contact_thickness": "8 planes", "contact_strains": [0.0293, -0.0357], "area_A2": 97.34, "weight": 0.5, "values": {"electron_barrier_eV": 0.034, "hole_barrier_eV": 2.378, "work_function_of_slab_underside_eV": 3.67, "vacuum_level_change_on_adding_sheet_eV": 0.51, "rigid_work_of_separation_J_per_m2": 0.396, "spacing_between_outer_planes_A": 2.622}, "largest_force_eV_per_A": 0.009, "structure_from_learned_potential": {"cell_A": [[-2.004, 10.411, 0.0], [-8.014, -6.941, 0.0], [0.0, 0.0, 31.133]], "symbols": ["In", "In", "Se", "Se", "In", "In", "Se", "Se", "In", "In", "Se", "Se", "In", "In", "Se", "Se", "In", "In", "Se", "Se", "In", "In", "Se", "Se", "In", "In", "Se", "Se", "Mg", "Mg", "Mg", "Mg", "Mg", "Mg", "Mg", "Mg", "Mg", "Mg", "Mg", "Mg", "Mg", "Mg", "Mg", "Mg", "Mg", "Mg", "Mg", "Mg", "Mg", "Mg", "Mg", "Mg", "Mg", "Mg", "Mg", "Mg", "Mg", "Mg", "Mg", "Mg", "Mg", "Mg", "Mg", "Mg", "Mg", "Mg", "Mg", "Mg", "Mg", "Mg", "Mg", "Mg", "Mg", "Mg", "Mg", "Mg"], "positions_A": [[-9.037, -2.468, 22.785], [-8.998, -2.501, 19.942], [-9.046, -0.169, 24.098], [-9.005, -0.159, 18.587], [-11.044, 0.991, 22.811], [-10.999, 0.955, 19.98], [-11.046, 3.308, 24.081], [-11.013, 3.307, 18.68], [-7.036, 1.003, 22.842], [-7.048, 0.981, 20.027], [-7.034, 3.31, 24.133], [-7.062, 3.25, 18.589], [-9.023, 4.472, 22.832], [-8.987, 4.462, 20.012], [-9.059, 6.784, 24.115], [-9.011, 6.741, 18.602], [-3.038, 1.002, 22.811], [-3.063, 0.999, 19.959], [-3.014, 3.312, 24.091], [-3.016, 3.317, 18.539], [-5.033, 4.463, 22.836], [-5.093, 4.378, 19.997], [-5.024, 6.78, 24.113], [-5.049, 6.736, 18.684], [-7.043, 7.935, 22.855], [-7.07, 7.884, 20.046], [-7.031, 10.257, 24.118], [-7.079, 10.18, 18.663], [-0.056, -0.028, 16.091], [-3.966, -3.461, 16.094], [-2.019, 2.313, 16.079], [-5.973, -1.112, 16.127], [-3.975, 4.628, 16.103], [-8.061, 1.138, 16.131], [-3.005, 7.509, 15.201], [-7.017, 4.056, 15.33], [-3.012, -0.58, 15.218], [-7.003, -4.052, 15.366], [-5.02, 1.748, 15.209], [-8.996, -1.748, 15.22], [-9.016, 2.314, 13.38], [-5.009, 5.784, 13.38], [-1.002, 1.157, 13.38], [-5.009, -2.314, 13.38], [-3.005, 3.47, 13.38], [-7.012, 0.0, 13.38], [-2.004, 6.362, 12.473], [-6.011, 2.892, 12.473], [-2.004, -1.735, 12.473], [-6.011, -5.205, 12.473], [-4.007, 0.578, 12.473], [-8.014, -2.892, 12.473], [-8.014, 1.157, 10.593], [-4.007, 4.627, 10.593], [0.0, 0.0, 10.593], [-4.007, -3.47, 10.593], [-2.004, 2.314, 10.593], [-6.011, -1.157, 10.593], [-1.002, 5.205, 9.721], [-5.009, 1.735, 9.721], [-3.005, 7.519, 9.721], [-7.012, 4.049, 9.721], [-3.005, -0.578, 9.721], [-7.012, -4.049, 9.721], [-7.012, 0.0, 7.776], [-3.005, 3.47, 7.776], [-9.016, 2.314, 7.776], [-5.009, 5.784, 7.776], [-1.002, 1.157, 7.776], [-5.009, -2.314, 7.776], [-8.014, -2.892, 7.0], [-4.007, 0.578, 7.0], [-2.004, 6.362, 7.0], [-6.011, 2.892, 7.0], [-2.004, -1.735, 7.0], [-6.011, -5.205, 7.0]]}, "structure_after_dft": {"cell_A": [[-2.004, 10.411, 0.0], [-8.014, -6.941, 0.0], [0.0, 0.0, 31.133]], "symbols": ["In", "In", "Se", "Se", "In", "In", "Se", "Se", "In", "In", "Se", "Se", "In", "In", "Se", "Se", "In", "In", "Se", "Se", "In", "In", "Se", "Se", "In", "In", "Se", "Se", "Mg", "Mg", "Mg", "Mg", "Mg", "Mg", "Mg", "Mg", "Mg", "Mg", "Mg", "Mg", "Mg", "Mg", "Mg", "Mg", "Mg", "Mg", "Mg", "Mg", "Mg", "Mg", "Mg", "Mg", "Mg", "Mg", "Mg", "Mg", "Mg", "Mg", "Mg", "Mg", "Mg", "Mg", "Mg", "Mg", "Mg", "Mg", "Mg", "Mg", "Mg", "Mg", "Mg", "Mg", "Mg", "Mg", "Mg", "Mg"], "positions_A": [[-9.037, -2.485, 22.805], [-9.021, -2.482, 20.0], [-9.055, -0.184, 24.11], [-9.016, -0.136, 18.684], [-11.055, 0.976, 22.835], [-11.023, 0.977, 20.039], [-11.052, 3.289, 24.108], [-11.022, 3.325, 18.767], [-7.045, 0.996, 22.878], [-7.06, 1.006, 20.094], [-7.036, 3.304, 24.155], [-7.069, 3.274, 18.686], [-9.035, 4.458, 22.873], [-8.996, 4.476, 20.089], [-9.075, 6.768, 24.151], [-9.022, 6.755, 18.711], [-3.036, 0.971, 22.826], [-3.074, 1.014, 20.018], [-3.019, 3.291, 24.09], [-3.032, 3.332, 18.623], [-5.039, 4.457, 22.863], [-5.088, 4.393, 20.066], [-5.027, 6.768, 24.142], [-5.085, 6.761, 18.799], [-7.055, 7.924, 22.919], [-7.098, 7.908, 20.144], [-7.038, 10.259, 24.145], [-7.097, 10.188, 18.758], [-0.051, -0.02, 16.112], [-3.954, -3.466, 16.117], [-2.014, 2.326, 16.063], [-5.96, -1.115, 16.123], [-3.982, 4.62, 16.054], [-8.052, 1.132, 16.111], [-3.003, 7.508, 15.192], [-7.021, 4.05, 15.3], [-3.006, -0.573, 15.198], [-6.998, -4.047, 15.334], [-5.02, 1.748, 15.203], [-8.995, -1.746, 15.214], [-9.016, 2.314, 13.35], [-5.009, 5.784, 13.35], [-1.002, 1.157, 13.35], [-5.009, -2.314, 13.35], [-3.005, 3.47, 13.35], [-7.012, 0.0, 13.35], [-2.004, 6.362, 12.453], [-6.011, 2.892, 12.453], [-2.004, -1.735, 12.453], [-6.011, -5.205, 12.453], [-4.007, 0.578, 12.453], [-8.014, -2.892, 12.453], [-8.014, 1.157, 10.523], [-4.007, 4.627, 10.523], [0.0, 0.0, 10.523], [-4.007, -3.47, 10.523], [-2.004, 2.314, 10.523], [-6.011, -1.157, 10.523], [-1.002, 5.205, 9.675], [-5.009, 1.735, 9.675], [-3.005, 7.519, 9.675], [-7.012, 4.049, 9.675], [-3.005, -0.578, 9.675], [-7.012, -4.049, 9.675], [-7.012, 0.0, 7.718], [-3.005, 3.47, 7.718], [-9.016, 2.314, 7.718], [-5.009, 5.784, 7.718], [-1.002, 1.157, 7.718], [-5.009, -2.314, 7.718], [-8.014, -2.892, 6.959], [-4.007, 0.578, 6.959], [-2.004, 6.362, 6.959], [-6.011, 2.892, 6.959], [-2.004, -1.735, 6.959], [-6.011, -5.205, 6.959]]}}, {"contact_thickness": "10 planes", "contact_strains": [0.0293, -0.0357], "area_A2": 97.34, "weight": 0.5, "values": {"electron_barrier_eV": 0.044, "hole_barrier_eV": 2.368, "work_function_of_slab_underside_eV": 3.71, "vacuum_level_change_on_adding_sheet_eV": 0.488, "rigid_work_of_separation_J_per_m2": 0.436, "spacing_between_outer_planes_A": 2.594}, "largest_force_eV_per_A": 0.011, "structure_from_learned_potential": {"cell_A": [[-2.004, 10.411, 0.0], [-8.014, -6.941, 0.0], [0.0, 0.0, 33.924]], "symbols": ["In", "In", "Se", "Se", "In", "In", "Se", "Se", "In", "In", "Se", "Se", "In", "In", "Se", "Se", "In", "In", "Se", "Se", "In", "In", "Se", "Se", "In", "In", "Se", "Se", "Mg", "Mg", "Mg", "Mg", "Mg", "Mg", "Mg", "Mg", "Mg", "Mg", "Mg", "Mg", "Mg", "Mg", "Mg", "Mg", "Mg", "Mg", "Mg", "Mg", "Mg", "Mg", "Mg", "Mg", "Mg", "Mg", "Mg", "Mg", "Mg", "Mg", "Mg", "Mg", "Mg", "Mg", "Mg", "Mg", "Mg", "Mg", "Mg", "Mg", "Mg", "Mg", "Mg", "Mg", "Mg", "Mg", "Mg", "Mg", "Mg", "Mg", "Mg", "Mg", "Mg", "Mg", "Mg", "Mg", "Mg", "Mg", "Mg", "Mg"], "positions_A": [[-11.042, 1.028, 25.601], [-11.01, 0.99, 22.771], [-11.04, 3.345, 26.87], [-11.017, 3.338, 21.466], [-13.047, 4.511, 25.597], [-13.088, 4.497, 22.743], [-13.024, 6.821, 26.88], [-13.039, 6.818, 21.323], [-9.018, 4.509, 25.619], [-8.99, 4.493, 22.799], [-9.056, 6.822, 26.9], [-9.016, 6.771, 21.388], [-11.036, 7.98, 25.57], [-11.006, 7.94, 22.727], [-11.047, 10.278, 26.885], [-11.018, 10.286, 21.382], [-5.026, 4.502, 25.63], [-5.094, 4.406, 22.792], [-5.021, 6.819, 26.906], [-5.059, 6.765, 21.482], [-7.038, 7.976, 25.646], [-7.08, 7.917, 22.837], [-7.025, 10.299, 26.906], [-7.089, 10.209, 21.449], [-9.037, 11.453, 25.634], [-9.058, 11.426, 22.818], [-9.033, 13.761, 26.924], [-9.066, 13.694, 21.38], [-0.054, -0.029, 18.888], [-3.961, -3.456, 18.89], [-2.02, 2.316, 18.875], [-5.969, -1.109, 18.923], [-3.974, 4.631, 18.888], [-8.062, 1.134, 18.927], [-3.004, 7.51, 17.971], [-7.016, 4.055, 18.11], [-3.012, -0.576, 17.99], [-6.998, -4.055, 18.14], [-5.024, 1.749, 17.985], [-8.993, -1.75, 17.99], [-9.016, 2.314, 16.179], [-5.009, 5.784, 16.179], [-1.002, 1.157, 16.179], [-5.009, -2.314, 16.179], [-3.005, 3.47, 16.179], [-7.012, 0.0, 16.179], [-2.004, 6.362, 15.237], [-6.011, 2.892, 15.237], [-2.004, -1.735, 15.237], [-6.011, -5.205, 15.237], [-4.007, 0.578, 15.237], [-8.014, -2.892, 15.237], [-8.014, 1.157, 13.399], [-4.007, 4.627, 13.399], [0.0, 0.0, 13.399], [-4.007, -3.47, 13.399], [-2.004, 2.314, 13.399], [-6.011, -1.157, 13.399], [-1.002, 5.205, 12.471], [-5.009, 1.735, 12.471], [-3.005, 7.519, 12.471], [-7.012, 4.049, 12.471], [-3.005, -0.578, 12.471], [-7.012, -4.049, 12.471], [-7.012, 0.0, 10.612], [-3.005, 3.47, 10.612], [-9.016, 2.314, 10.612], [-5.009, 5.784, 10.612], [-1.002, 1.157, 10.612], [-5.009, -2.314, 10.612], [-8.014, -2.892, 9.72], [-4.007, 0.578, 9.72], [-2.004, 6.362, 9.72], [-6.011, 2.892, 9.72], [-2.004, -1.735, 9.72], [-6.011, -5.205, 9.72], [-6.011, -1.157, 7.792], [-2.004, 2.314, 7.792], [-8.014, 1.157, 7.792], [-4.007, 4.627, 7.792], [0.0, 0.0, 7.792], [-4.007, -3.47, 7.792], [-7.012, -4.049, 7.0], [-3.005, -0.578, 7.0], [-1.002, 5.205, 7.0], [-5.009, 1.735, 7.0], [-3.005, 7.519, 7.0], [-7.012, 4.049, 7.0]]}, "structure_after_dft": {"cell_A": [[-2.004, 10.411, 0.0], [-8.014, -6.941, 0.0], [0.0, 0.0, 33.924]], "symbols": ["In", "In", "Se", "Se", "In", "In", "Se", "Se", "In", "In", "Se", "Se", "In", "In", "Se", "Se", "In", "In", "Se", "Se", "In", "In", "Se", "Se", "In", "In", "Se", "Se", "Mg", "Mg", "Mg", "Mg", "Mg", "Mg", "Mg", "Mg", "Mg", "Mg", "Mg", "Mg", "Mg", "Mg", "Mg", "Mg", "Mg", "Mg", "Mg", "Mg", "Mg", "Mg", "Mg", "Mg", "Mg", "Mg", "Mg", "Mg", "Mg", "Mg", "Mg", "Mg", "Mg", "Mg", "Mg", "Mg", "Mg", "Mg", "Mg", "Mg", "Mg", "Mg", "Mg", "Mg", "Mg", "Mg", "Mg", "Mg", "Mg", "Mg", "Mg", "Mg", "Mg", "Mg", "Mg", "Mg", "Mg", "Mg", "Mg", "Mg"], "positions_A": [[-11.07, 1.005, 25.631], [-11.017, 1.02, 22.831], [-11.054, 3.314, 26.911], [-11.019, 3.365, 21.554], [-13.065, 4.455, 25.626], [-13.089, 4.542, 22.808], [-13.048, 6.785, 26.881], [-13.046, 6.851, 21.37], [-9.042, 4.48, 25.669], [-8.994, 4.508, 22.885], [-9.088, 6.791, 26.942], [-9.01, 6.793, 21.52], [-11.055, 7.947, 25.592], [-11.03, 7.963, 22.785], [-11.071, 10.248, 26.897], [-11.012, 10.316, 21.473], [-5.051, 4.485, 25.661], [-5.069, 4.433, 22.859], [-5.039, 6.796, 26.945], [-5.087, 6.804, 21.594], [-7.067, 7.953, 25.721], [-7.088, 7.96, 22.946], [-7.055, 10.282, 26.954], [-7.094, 10.228, 21.542], [-9.056, 11.428, 25.676], [-9.055, 11.451, 22.891], [-9.049, 13.736, 26.952], [-9.064, 13.723, 21.491], [-0.048, -0.02, 18.92], [-3.952, -3.461, 18.93], [-2.013, 2.323, 18.871], [-5.964, -1.115, 18.945], [-3.976, 4.626, 18.872], [-8.054, 1.13, 18.936], [-3.002, 7.51, 17.972], [-7.017, 4.051, 18.08], [-3.008, -0.571, 17.977], [-6.995, -4.047, 18.101], [-5.021, 1.749, 17.984], [-8.994, -1.747, 17.991], [-9.016, 2.314, 16.156], [-5.009, 5.784, 16.156], [-1.002, 1.157, 16.156], [-5.009, -2.314, 16.156], [-3.005, 3.47, 16.156], [-7.012, 0.0, 16.156], [-2.004, 6.362, 15.22], [-6.011, 2.892, 15.22], [-2.004, -1.735, 15.22], [-6.011, -5.205, 15.22], [-4.007, 0.578, 15.22], [-8.014, -2.892, 15.22], [-8.014, 1.157, 13.348], [-4.007, 4.627, 13.348], [0.0, 0.0, 13.348], [-4.007, -3.47, 13.348], [-2.004, 2.314, 13.348], [-6.011, -1.157, 13.348], [-1.002, 5.205, 12.449], [-5.009, 1.735, 12.449], [-3.005, 7.519, 12.449], [-7.012, 4.049, 12.449], [-3.005, -0.578, 12.449], [-7.012, -4.049, 12.449], [-7.012, 0.0, 10.547], [-3.005, 3.47, 10.547], [-9.016, 2.314, 10.547], [-5.009, 5.784, 10.547], [-1.002, 1.157, 10.547], [-5.009, -2.314, 10.547], [-8.014, -2.892, 9.685], [-4.007, 0.578, 9.685], [-2.004, 6.362, 9.685], [-6.011, 2.892, 9.685], [-2.004, -1.735, 9.685], [-6.011, -5.205, 9.685], [-6.011, -1.157, 7.74], [-2.004, 2.314, 7.74], [-8.014, 1.157, 7.74], [-4.007, 4.627, 7.74], [0.0, 0.0, 7.74], [-4.007, -3.47, 7.74], [-7.012, -4.049, 6.955], [-3.005, -0.578, 6.955], [-1.002, 5.205, 6.955], [-5.009, 1.735, 6.955], [-3.005, 7.519, 6.955], [-7.012, 4.049, 6.955]]}}], "notes_on_the_results": {"notes": ["in the slab's own method the sheet's conduction edge lies at −0.11 eV from the Fermi level, so with 0.1 eV of smearing electrons enter that band and hold the Fermi level there; the electron barrier uses HSE06's edge with its spin–orbit shift, which lies at +0.15 eV from that one"]}, "run_times": ["starting structure from the learned potential PET-MAD, 2 runs (76 to 88 atoms): 51 to 53 s each on 16 vCPUs (AMD EPYC).", "r²SCAN+rVV10 relaxation in our DFT code, 2 runs (76 to 88 atoms): 349 to 444 s each on 16 vCPUs (AMD EPYC).", "r²SCAN+rVV10 single point in our DFT code, 2 runs (76 to 88 atoms): 218 to 238 s each on 60 vCPUs (Intel Xeon).", "r²SCAN+rVV10 single points on the whole and its two parts in our DFT code, 2 runs (76 to 88 atoms): 175 to 630 s each on 16 vCPUs (AMD EPYC).", "single point in r²SCAN+rVV10, in our DFT code, 2 runs (48 to 60 atoms): 31 to 77 s each on 16 vCPUs (AMD EPYC)."]}